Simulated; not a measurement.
{"formula": "CuCoOS", "space_group": "P2_1/m", "property": "lattice thermal conductivity", "of": {"temperature_K": 300}, "method": {"name": "harmonic phonons by finite displacements in r²SCAN", "program": "Our DFT code for the forces and phonopy 4.13 for the interpolation, with our own scripts for the force constants and sums", "known_error": "In our tests of r²SCAN, 11 of 136 crystals with a measured structure had an imaginary mode, and in 7 crystals whose lowest mode was at 20i to 73i cm⁻¹, VASP's lay within 9 cm⁻¹ of it."}, "notes": ["The electrons are smeared by 0.15 eV, which weakens any anomaly that comes from the Fermi surface.", "The k-points can move a metal's low modes far: in our tests a denser mesh raised one by half in one metal, and made a large imaginary one real in another.", "Wavevectors q are in the reciprocal axes of the conventional cell.", "The remaining notes are on the crystal's structure and ground state.", "Without a U, r²SCAN can turn an insulating sulfide or selenide with moments into a metal, as r²SCAN did GaV₄S₈ in our tests, though most such metals had no gap in HSE06 either.", "r²SCAN can give a metal moments that are too large, or that the real one lacks, and can choose the wrong order."], "caution": "Some of these results are doubtful; see the notes after them.", "values": {"conductivity_W_per_m_K": null}, "structure": {"cell": {"a": 3.708, "b": 3.568, "c": 8.789, "beta": 90.17}, "sites": [["Cu", "2e", 0.245, 0.25, 0.4366], ["Co", "2e", 0.1246, 0.25, 0.9027], ["O", "2e", 0.7469, 0.25, 0.4822], ["S", "2e", 0.2835, 0.25, 0.1522]], "relaxed_in": "r²SCAN", "starting_structure": "a calculated one from the Open Quantum Materials Database"}, "ground_state": {"method": "r²SCAN", "program": "our DFT code", "energy_above_hull_meV_per_atom": 468, "magnetic_order": "antiferromagnetic"}, "notes_on_the_results": {"notes": ["No conductivity was calculated, since the Boltzmann equation needs every phonon to be real.", "The imaginary modes weren't calculated again with more k-points, although too few can make one where the bands are steep.", "There are imaginary modes at 4 of the 8 wavevectors that were calculated. The lowest calculated mode is 87i cm⁻¹ at q = (1/2, 0, 1/2). It has 52% of its kinetic energy on Co and 48% on S, and moves the atoms mostly along b. S moves furthest. So in r²SCAN the crystal would distort at 0 K, but that functional can invent such a mode in a magnetic metal. In our test it gave a stable ferromagnet (hcp Co) a mode of about 250i cm⁻¹ in two codes, where PBEsol has a real one at 266 cm⁻¹.", "The remaining notes are on the crystal's structure and ground state.", "The crystal's relaxation began in space group P4/nmm with 8 atoms in the primitive cell, and didn't keep that symmetry."]}, "run_times": {"this_property": ["Our DFT code, r²SCAN single point, 65 runs (spin-polarised): from 31 s (16 atoms, 400 k-points) to 20 min (32 atoms, 200 k-points) on 16 vCPUs, summing to 6.2 h.", "phonopy, phonon spectrum and thermal properties from given force constants (8 atoms): 1 s on 4 vCPUs (AMD EPYC).", "phonopy, phonon density of states from given force constants (8 atoms): 1 s on 4 vCPUs (AMD EPYC).", "Together these used 99 vCPU-hours."]}}